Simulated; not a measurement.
{"formula": "Mg2GaAl", "space_group": "P2_1/m", "property": "relaxed structure and formation energy", "method": {"name": "r²SCAN", "program": "dft", "known_error": "On alloys and other crystals with few anions or none in our tests, it missed measured formation enthalpies by 0.05 eV per atom and volumes by 1.5% on average. Its competing phases and elements may have used any of our builds. Put on one zero, their energies agreed within 0.13 meV per atom in nine of ten, but about one magnetic run in fifty ended in another state."}, "notes": ["DFT took every step of the relaxation. No distortion of lower symmetry was looked for, except any that an order of spins or orbitals brings, so the crystal may be unstable against one.", "The hull is built from a list of measured and predicted phases of these elements, in the same method. Most of those were relaxed by a learned potential and then loosely by DFT, which in a few left the potential's cell as it was.", "The states at the Fermi level are averaged over about 0.1 eV.", "A label such as Mg1 counts that element's sites, in the structure's order.", "The formation energy is relative to hcp Mg, α-Ga and fcc Al.", "Our list of phases has no other structure of this formula, so none was compared."], "caution": "Some of these results are doubtful; see the notes after them.", "structure": {"cell": {"a": 5.35, "b": 4.16, "c": 7.675, "beta": 107.23}, "sites": [["Mg", "2e", 0.1911, 0.25, 0.4213], ["Mg", "2e", 0.7321, 0.25, 0.9314], ["Ga", "2e", 0.1536, 0.25, 0.7922], ["Al", "2e", 0.6236, 0.25, 0.2863]], "relaxed_in": "r²SCAN", "before_relaxation": {"source": "a calculated one from the Alexandria database", "space_group": "P2_1/m", "cell": {"a": 5.461, "b": 4.223, "c": 7.542, "beta": 108.45}, "sites": [["Mg", "2e", 0.1949, 0.25, 0.4159], ["Mg", "2e", 0.7325, 0.25, 0.9238], ["Ga", "2e", 0.156, 0.25, 0.7947], ["Al", "2e", 0.6254, 0.25, 0.2877]]}}, "values": {"formation_energy_eV_per_atom": -0.053, "energy_above_hull_meV_per_atom": 63, "cohesive_energy_eV_per_atom": 2.52, "band_gap_eV": 0.0, "states_at_fermi_level_per_eV_per_atom": 0.28, "unenhanced_sommerfeld_coefficient_mJ_per_K2_per_mol_of_atoms": 0.67, "density_g_per_cm3": 2.96, "volume_Å3_per_atom": 20.39, "magnetic_order": "none", "dimensions_of_bonding": 3, "is_polar": false, "nearest_neighbours_Å": {"Ga–Al": 2.56, "Mg–Ga": 2.77, "Mg–Al": 2.8}, "neighbours": {"Mg1": "4 Al (1 at 2.80, 1 at 2.90 and 2 at 3.00 Å), 3 Ga (1 at 2.91 and 2 at 2.94 Å) and 4 Mg (2 at 3.38 and 2 at 3.53 Å)", "Mg2": "4 Ga (1 at 2.77, 2 at 2.90 and 1 at 2.96 Å), 3 Al (1 at 2.95 and 2 at 2.98 Å) and 6 Mg (2 at 3.44, 2 at 3.53 and 2 at 3.63 Å)", "Ga": "2 Al at 2.56 Å and 7 Mg at 2.77 to 2.96 Å", "Al": "2 Ga at 2.56 Å and 7 Mg at 2.80 to 3.00 Å"}, "lowest_mixture_of_other_formulas": [{"formula": "Mg2Ga", "space_group": "P-62c", "share_of_atoms": 0.75, "formation_energy_eV_per_atom": -0.154, "structure_is_from": "the Materials Project"}, {"formula": "Al", "share_of_atoms": 0.25}], "energy_above_that_mixture_meV_per_atom": 63, "lower_form_from_a_second_start": {"space_group": "Cmcm", "cell": {"a": 8.068, "b": 8.751, "c": 4.241}, "sites": [["Mg", "8g", 0.2236, 0.1211, 0.25], ["Ga", "4c", 0, 0.8292, 0.25], ["Al", "4c", 0, 0.3928, 0.25]]}}, "notes_on_the_results": {"notes": ["Started from a learned potential's guess instead, DFT relaxes the crystal into another form, with space group Cmcm and 18.71 Å³ per atom, which is 16 meV per atom lower, and which the energy above the hull doesn't count.", "Neighbours in that form: Mg has 4 Ga (2 at 2.82, 1 at 2.88 and 1 at 3.13 Å), 4 Al (1 at 2.98, 1 at 2.99 and 2 at 3.08 Å) and 4 Mg (2 at 3.00 and 2 at 3.13 Å) [cuboctahedron]. Ga has 8 Mg (4 at 2.82, 2 at 2.88 and 2 at 3.13 Å) and 2 Al at 2.88 Å. Al has 2 Al at 2.83 Å, 2 Ga at 2.88 Å and 8 Mg (2 at 2.98, 2 at 2.99 and 4 at 3.08 Å) [cuboctahedron]. The shortest Ga–Ga distance is 3.67 Å.", "The other values and the later notes are of the crystal, and not of that form.", "No moments survive from a start with parallel spins."]}, "run_times": {"relaxation_and_ground_state": ["The learned potential PET-MAD, first guess at the structure, which DFT may not use (8 atoms): 13 s on 4 vCPUs (AMD EPYC).", "r²SCAN single point, 9 runs (8 atoms): from 11 s (60 k-points, spin-polarised) to 23 s (210 k-points, spin-polarised, light settings) on 4 vCPUs (Intel Xeon), summing to 2.3 min.", "r²SCAN single point, 5 runs: from 4 s to 12 s (both of those: 16 atoms, 108 k-points, spin-polarised, light settings) on 16 vCPUs, summing to 37 s.", "r²SCAN relaxation, 5 runs (8 atoms): from 11 s (250 k-points, 7 steps) to 29 s (560 k-points, 6 steps) on 16 vCPUs (Intel Xeon), summing to 88 s.", "r²SCAN relaxation (8 atoms, 96 k-points, 4 steps): 16 s on 4 vCPUs (Intel Xeon).", "r²SCAN single point with band energies (8 atoms, 280 k-points, bands at 387 k-points): 5 s on 16 vCPUs (AMD EPYC).", "Together these used 46 vCPU-minutes."]}}